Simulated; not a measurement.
{"formula": "PbTeO3", "space_group": "P4_1", "property": "Seebeck coefficient against doping and temperature", "of": {"carriers": "electrons"}, "method": {"name": "Boltzmann equation at a constant relaxation time, on HSE06's bands with spin–orbit coupling, as our own script fitted them to its levels and r²SCAN's", "program": "The DFT code and BoltzTraP2 26.3.1", "known_error": "In our only tests with gaps over 1 eV in r²SCAN, on three oxides and TiCoSb, whose gaps reach 2.2 eV, it fell short of all 14 measured coefficients, typically by a third. Our checks add no k-points between the lines that a note describes, so a value can occasionally be off by several times what they show, above all where many bands cross near an edge, as in a supercell."}, "notes": ["Each mass is that of one parabolic band with as many electrons and the same conductivity or Seebeck coefficient.", "The values without an axis are for grains of all orientations side by side.", "While one sign of carrier conducts, the coefficient depends on how the relaxation time changes with energy, and not on its length. The second set of values has scattering in proportion to the density of states, which in doped crystals missed measurements by more, nearly always falling short, and sometimes had the wrong sign.", "The highest power factor is sought among the dopings of 10¹⁷ to 10²¹ per cm³ that give the coefficient the carriers' own sign, and leave the Fermi level within 0.5 eV of the gap.", "Doping only moves the Fermi level in the static crystal's bands, which is crude at 10²¹ per cm³. Phonon drag and polarons are left out, and whether the crystal can be so doped or so heated isn't calculated.", "The remaining notes are on the crystal's structure and ground state.", "The gap in r²SCAN is typically 20 to 30% too narrow, by our tests.", "With spin–orbit coupling a gap in r²SCAN is usually too narrow, so it needn't be nearer the real one than the gap without."], "values": {"net_doping_per_cm3": [1e+18, 1e+19, 1e+20, 1e+21], "seebeck_coefficient_microvolt_per_K": {"300 K": [-559, -364, -190, -61], "600 K": [-670, -472, -279, -108], "900 K": [-722, -523, -327, -142]}, "seebeck_coefficient_with_scattering_by_density_of_states_microvolt_per_K": {"300 K": [-478, -282, -114, -30], "600 K": [-591, -394, -208, -62], "900 K": [-653, -455, -262, -93]}, "seebeck_coefficient_by_axis_microvolt_per_K": {"a": {"300 K": [-567, -371, -196, -60], "600 K": [-674, -476, -282, -108], "900 K": [-723, -525, -328, -142]}, "c": {"300 K": [-526, -331, -158, -67], "600 K": [-647, -450, -262, -111], "900 K": [-710, -512, -318, -141]}}, "conductivity_over_relaxation_time_1e18_per_ohm_m_s": {"300 K": [0.021, 0.21, 2.1, 22], "600 K": [0.021, 0.21, 2.1, 20], "900 K": [0.02, 0.2, 2.0, 19]}, "conductivity_over_relaxation_time_by_axis_1e18_per_ohm_m_s": {"a": {"300 K": [0.025, 0.26, 2.7, 28], "600 K": [0.027, 0.27, 2.7, 26], "900 K": [0.026, 0.26, 2.6, 24]}, "c": {"300 K": [0.012, 0.12, 1.1, 8.3], "600 K": [0.0097, 0.097, 0.93, 8.1], "900 K": [0.0085, 0.085, 0.83, 7.5]}}, "fermi_level_above_the_conduction_band_bottom_eV": {"300 K": [-0.1, -0.04, 0.04, 0.19], "600 K": [-0.26, -0.14, -0.01, 0.18], "900 K": [-0.45, -0.27, -0.08, 0.15]}, "conductivity_mass_in_electron_masses": {"300 K": [1.3, 1.3, 1.3, 1.3], "600 K": [1.3, 1.3, 1.3, 1.4], "900 K": [1.4, 1.4, 1.4, 1.5]}, "seebeck_mass_in_electron_masses": {"300 K": [1.7, 1.7, 1.9, 2.1], "600 K": [2.0, 2.0, 2.0, 2.0], "900 K": [1.9, 2.0, 2.0, 1.9]}, "highest_power_factor_over_relaxation_time_1e10_W_per_m_K2_s": {"300 K": 9.8, "600 K": 25, "900 K": 38}, "doping_at_that_power_factor_per_cm3": {"300 K": 4e+20, "600 K": 6e+20, "900 K": 7e+20}, "seebeck_coefficient_at_that_power_factor_microvolt_per_K": {"300 K": -113, "600 K": -144, "900 K": -165}, "gap_of_these_bands_eV": 3.62}, "structure": {"cell": {"a": 5.363, "c": 11.998}, "sites": [["Pb", "4a", 0.2442, 0.2441, 0], ["Te", "4a", 0.2497, 0.2562, 0.4913], ["O", "4a", 0.018, 0.6143, 0.3387], ["O", "4a", 0.0634, 0.8801, 0.9521], ["O", "4a", 0.1215, 0.4773, 0.5976]], "relaxed_in": "r²SCAN", "starting_structure": "a calculated one from the Materials Project"}, "ground_state": {"method": "r²SCAN", "program": "dft", "energy_above_hull_meV_per_atom": 0, "magnetic_order": "none"}, "notes_on_the_results": {"notes": ["The bands are r²SCAN's, corrected by a fit to HSE06's own levels at 36 k-points. Near the edges the fit misses a point that is left out of it by about 4 meV, on average.", "The bands have a gap of 3.62 eV, against a gap of 2.99 eV in r²SCAN with spin–orbit coupling.", "Within 0.3 eV of their bottom, the conduction bands have minima at a point near k = (0.46, 0.47, 0) (one valley, in one spin–orbit branch) and at a point near k = (0.5, 0.5, 0.08) (one valley, in one spin–orbit branch, 0.07 eV higher). Here k is in the reciprocal axes of the conventional cell. Valleys with a barrier of under 15 meV between them count as one. Where the coupling parts the spins, a valley that is named for a point may lie beside it. Where two bands cross, the interpolation can make the crossing look like a valley.", "The sums count the calculated bands' states within 1.2 eV of the band edges, with BoltzTraP2's limit on the Fermi function's argument (fd._FD_XMAX) set to 60. For the second set, our script finds the mean squared velocity at each energy in bins of 0.005 meV, on up to eight randomly shifted k-meshes.", "BoltzTraP2 interpolated the bands from 1,089 k-points that symmetry leaves distinct, and misses further points near the edges by about 1 meV. The crystal's lattice planes lie up to 12.0 Å apart, so each k-point near a band edge was put on a line of 16 across the zone, at right angles to those planes. As a check, the sums were repeated with lines of half as many, and with a Fourier series that is smoother from one line to the next, each time with other random shifts. That changes the given tables of Seebeck coefficients and conductivities by 2% or less, with a coefficient's size taken as at least 86 μV/K and at most 500."]}, "run_times": {"this_property": ["r²SCAN+SOC single point with band energies, 9 runs (20 atoms, 36 k-points): from 14 s (bands at 6 k-points) to 3.1 min (bands at 78 k-points) on 16 vCPUs, summing to 11 min.", "Gaussian-process model of a hybrid's correction to the bands, 3 runs: 3 to 4 s each on 4 vCPUs (AMD EPYC), summing to 10 s.", "HSE06+SOC single point with band energies, 5 runs (20 atoms, 18 k-points, bands at 6 k-points, light settings): 75 s to 3.1 min each on 32 vCPUs, summing to 11 min.", "r²SCAN+SOC single point with band energies, 10 runs (20 atoms, 36 k-points, bands at 78 k-points): 82 s to 3.2 min each on 16 vCPUs (Intel Xeon), summing to 25 min.", "BoltzTraP2, band interpolation and Boltzmann transport, 3 runs (20 atoms, 26 bands): from 27 s (571 irreducible k-points) to 43 s (1,089 irreducible k-points) on 4 vCPUs, summing to 1.8 min.", "BoltzTraP2, band interpolation and search for valleys (20 atoms, 26 bands, 315 irreducible k-points): 3 s on 4 vCPUs (Intel Xeon).", "Together these used 16 vCPU-hours."]}}